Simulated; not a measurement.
{"formula": "InAl7N8", "space_group": "Cm", "property": "a dopant's or impurity's charge states, levels and formation energy", "of": {"defect": "Pb on Al's site", "site": ["Al", "2a", 0.0872, 0, 0.6678]}, "series": ["Guests on Al's site in InAl7N8 (Cm)", "Pb on Al's site in different crystals"], "results": {"r²SCAN": {"method": {"name": "r²SCAN supercell at one k-point, searched from several starting structures in PBEsol, corrected for its size, and set against HSE06's band edges, with the energies of the states that are stable or nearly so from a larger supercell of 128 atoms", "program": "VASP 6.6.1 for the supercells and the alignment of the band edges, and our DFT code for the host's permittivities, gap in HSE06 and competing phases, with our own scripts for the search, the relaxations and the size correction", "known_error": "As it's run here, 16 levels of single donors were 0.12 eV from measured ones on average, or 39% of their mean depth. It gave no value for 4 more, which may be the harder ones. The tests of the method as it's run here weren't blind: the calculation, and our rules for which values count, were refined after results on those cases had been seen, though nothing was fitted to them. With earlier builds and no larger supercell, a blind test missed our pass mark on 20 donors, whose depths were 0.15 eV from measured ones on average (75% of the mean depth). Formation energies were checked only for 8 interstitial 3d metals in Si, and were 0.43 eV (16%) from measured ones on average, and mostly too low.", "formation_energies": "They are VASP's, all lowered by 0.07 eV, which is our DFT code's difference from it on single points at a charge of +1, each with its own elements. That is because VASP's PAW files here are lighter."}, "values": {"host_band_gap_in_HSE06_eV": 4.53, "stable_charges": [1, 0, -1], "transition_levels": [{"charges": "+1/0", "above_valence_band_eV": 2.95, "below_conduction_band_eV": 1.58}, {"charges": "0/-1", "above_valence_band_eV": 3.29, "below_conduction_band_eV": 1.24}], "formation_energy_with_fermi_level_at_valence_band_top_eV": {"+1": 0.41, "0": 3.37, "-1": 6.66, "-2": 12.17}, "formation_energy_with_fermi_level_in_mid_gap_eV": 2.68, "growth_for_these_energies": {"chemical_potentials_from_elements_at_0_K_eV": {"Pb": 0.0, "Al": -3.06}, "in_equilibrium_with": ["the phases into which the crystal would decompose, in its place", "elemental In", "elemental Pb", "solid InN from the Materials Project", "solid AlN from the Materials Project"]}, "unpaired_electrons": {"+1": 0, "0": 1, "-1": 0}, "capture_of_a_carrier": {"charge_before": 0, "captures": "hole", "zero_phonon_line_eV": 2.95, "relaxation_energy_eV": 0.82, "mean_phonon_energy_meV": 68, "huang_rhys_factor": 12.1, "classical_barrier_to_nonradiative_capture_eV": 1.37, "emission_peak_if_radiative_eV": 2.13, "emission_width_at_300_K_eV": 0.6}}, "bader_charges": {"method": "Bader's partition of r²SCAN's density in our DFT code, on VASP's structures and spins, in units of e. They are usually much smaller than formal charges.", "by_the_cell's_charge": {"+1": {"guest": 1.59, "atom_that_it_replaces": 2.49, "nearest_neighbours": [{"element": "N", "count": 4, "mean_charge": -2.04, "in_the_perfect_crystal": -2.44}]}, "0": {"guest": 1.21, "atom_that_it_replaces": 2.49, "nearest_neighbours": [{"element": "N", "count": 4, "mean_charge": -2.13, "in_the_perfect_crystal": -2.44}]}, "−1": {"guest": 0.95, "atom_that_it_replaces": 2.49, "nearest_neighbours": [{"element": "N", "count": 4, "mean_charge": -2.26, "in_the_perfect_crystal": -2.44}]}}}, "second_code": {"method": "Our DFT code repeated the stable states in r²SCAN as single points on VASP's structures and spins, with its own PAW files and its own energies of the elements. It then searched each for a lower electronic state, with the spin free and the atoms held. The structures, the band edges, any change in a larger supercell and any hydrogen-like estimate are taken from the first calculation, so those aren't checked.", "levels_above_valence_band": {"(+1/0)": {"VASP_eV": 2.95, "dft_eV": 2.98, "difference_as_percent_of_the_gap": 0.5}, "(0/−1)": {"VASP_eV": 3.29, "dft_eV": 3.3, "difference_as_percent_of_the_gap": 0.2}}, "formation_energy_from_the_elements_in_mid_gap": {"VASP_eV": 5.81, "dft_eV": 5.74, "difference_as_percent": -1.2}, "search_by_charge": {"+1": "It found no state more than 0.05 eV lower.", "0": "It found no state more than 0.05 eV lower.", "−1": "It found no state more than 0.05 eV lower."}}, "g0w0": {"method": "Our DFT code ran G₀W₀ from r²SCAN, without spin–orbit coupling, on the host's own cell, with a k-mesh of 3×3×3, and on the defect's closed shells, with the supercell's 64 sites and one k-point. A closed shell's quasiparticle gives the level with the atoms held, and our own code corrects that for the cell's size, taking its charge as a point. VASP's energy of the relaxation that follows is added where an electron leaves, and subtracted where one arrives. A level that takes several electrons at once is the mean of its steps. These levels weren't converged in the cell's size or checked against measurements, and a d or f level can depend strongly on the functional from which G₀W₀ starts.", "host's_gap_eV": 5.17, "levels": {"(+1/0)": {"r²SCAN's_level_as_percent_of_HSE06's_gap": 65, "G₀W₀'s_level_above_its_valence_band_eV": 3.19, "as_percent_of_its_gap": 62, "steps": [{"from_charge": 1, "to_charge": 0, "G₀W₀'s_level_with_the_atoms_held_eV": 4.02, "r²SCAN's_relaxation_energy_eV": 0.86, "change_in_a_larger_supercell_eV": 0.03}]}, "(0/−1)": {"r²SCAN's_level_as_percent_of_HSE06's_gap": 73, "G₀W₀'s_level_above_its_valence_band_eV": 3.43, "as_percent_of_its_gap": 66, "steps": [{"from_charge": -1, "to_charge": 0, "G₀W₀'s_level_with_the_atoms_held_eV": 2.52, "r²SCAN's_relaxation_energy_eV": 0.81, "change_in_a_larger_supercell_eV": 0.1}]}}}}, "HSE06": {"method": {"name": "HSE06 supercell at one k-point, with the atoms relaxed from where r²SCAN left them after a search in PBEsol, and corrected for its size, with r²SCAN's changes of energy in a larger supercell of 128 atoms", "program": "Our DFT code, after the semilocal runs in VASP 6.6.1, with our own scripts for the search, the relaxations and the size correction", "known_error": "As it's run here, 19 levels of single donors were 0.10 eV from measured ones on average, or 32% of their mean depth. It gave no value for 1 more, which may be the harder ones. The tests of the method as it's run here weren't blind: the calculation, and our rules for which values count, were refined after results on those cases had been seen, though nothing was fitted to them. With an earlier build of VASP, no larger supercell and the atoms held, a blind test missed our pass mark on 20 donors, whose depths were 0.13 eV from measured ones on average (59% of the mean depth)."}, "values": {"host_band_gap_eV": 4.54, "stable_charges": [1, 0, -1], "transition_levels": [{"charges": "+1/0", "above_valence_band_eV": 3.02, "below_conduction_band_eV": 1.52}, {"charges": "0/-1", "above_valence_band_eV": 3.22, "below_conduction_band_eV": 1.32}]}}, "DD-RSH-CAM": {"method": {"name": "DD-RSH-CAM supercell at one k-point, with the atoms relaxed from where r²SCAN left them after a search in PBEsol, and corrected for its size, with r²SCAN's changes of energy in a larger supercell of 128 atoms", "program": "Our DFT code, after the semilocal runs in VASP 6.6.1, with our own scripts for the search, the relaxations and the size correction", "known_error": "As it's run here, 20 levels of single donors were 0.15 eV from measured ones on average, or 50% of their mean depth, and mostly too deep. The tests of the method as it's run here weren't blind: the calculation, and our rules for which values count, were refined after results on those cases had been seen, though nothing was fitted to them. With an earlier build of VASP, no larger supercell and the atoms held, a blind test missed our pass mark on 17 donors, whose depths were 0.19 eV from measured ones on average (79% of the mean depth)."}, "values": {"host_band_gap_eV": 5.22, "stable_charges": [1, 0, -1], "transition_levels": [{"charges": "+1/0", "above_valence_band_eV": 3.58, "below_conduction_band_eV": 1.63}, {"charges": "0/-1", "above_valence_band_eV": 3.82, "below_conduction_band_eV": 1.4}], "capture_of_a_carrier": {"charge_before": 0, "captures": "hole", "zero_phonon_line_eV": 3.58, "relaxation_energy_eV": 0.88, "mean_phonon_energy_meV": 72, "huang_rhys_factor": 12.3, "classical_barrier_to_nonradiative_capture_eV": 2.09, "emission_peak_if_radiative_eV": 2.71, "emission_width_at_300_K_eV": 0.63}}}}, "formation_energy_from_the_elements_in_mid_gap": {"about": "The guest comes from its element at 0 K, and any atom that it replaces returns to its own, so no compound limits their chemical potentials. The Fermi level is in the middle of HSE06's gap, and each method has its own lowest charge there. The elements have r²SCAN's structures and magnetic orders in each method, but for weak moments and moves worth under 0.05 eV, and any change that r²SCAN found in a larger supercell is added in each. Unless it's noted otherwise, the r²SCAN and rev-vdW-DF2 values are VASP's, shifted by our DFT code's difference from it on single points in r²SCAN. The HSE06 value comes from the same code and supercells as its levels, with no dispersion forces. The rev-vdW-DF2 value comes from single points in VASP on r²SCAN's structures and spins, at each charge within 0.5 eV of the lowest in r²SCAN. HSE06's and rev-vdW-DF2's formation energies haven't been checked against measurements.", "r²SCAN": {"program": "VASP, shifted towards our DFT code", "charge": 1, "energy_eV": 5.74}, "HSE06": {"program": "our DFT code", "charge": 1, "energy_eV": 5.83, "by_charge_with_fermi_level_at_valence_band_top_eV": {"+1": 3.56, "0": 6.58, "−1": 9.8}}, "rev-vdW-DF2": {"program": "VASP, shifted towards our DFT code", "charge": 1, "energy_eV": 5.79}, "agreement": {"on_the_sign": "they agree", "spread_eV": 0.09, "spread_as_percent_of_the_mean_size": 2}}, "explaining_quantities": {"about": "These are for the first supercell, and the charges that came out stable, except those whose energy is only an estimate. Each functional relaxes from the last one's structure, and stops once it's predicted to gain under 8 meV more (16 in r²SCAN, after its first step), so distances may be a few hundredths of an Å off its own minimum, or still the last one's. One k-point can split bonds that should be equal, by as much as 6% for a soft centre in a narrow gap, and so a splitting of that size doesn't show a real distortion. A guest's move off its site may be false too. Orbitals are Kohn–Sham ones at the supercell's one k-point, which misses the band edges, and count from that functional's own valence-band top with no correction for the cell's charge, so they aren't transition levels. The nearest atoms needn't all be bonded.", "host_band_edges_on_r²SCAN's_structure_with_the_mean_potentials_aligned": {"r²SCAN": {"valence_band_top_eV": 0.0, "conduction_band_bottom_eV": 3.81}, "HSE06": {"valence_band_top_eV": -0.63, "conduction_band_bottom_eV": 3.9}}, "host_static_permittivity_in_r²SCAN_principal_values": [8.3, 8.3, 9.5], "r²SCAN": {"moments_and_shares": "within VASP's atomic spheres", "nearest_atoms_of_the_replaced_atom_Å": {"N": [1.89, 1.92, 1.92, 1.92]}, "by_charge": {"+1": {"nearest_atoms_Å": {"N": [2.11, 2.14, 2.14, 2.15]}, "guest_off_its_site_Å": 0.01, "largest_move_of_a_host_atom_Å": 0.23, "the_cell's_moment_μB": 0, "highest_filled_orbital": {"eV": -0.17, "percent_on_the_guest": 0}, "lowest_empty_orbital": {"eV": 2.95, "percent_on_the_guest": 29}}, "0": {"no_atom_moved_in_this_functional": true, "nearest_atoms_Å": {"N": [2.22, 2.27, 2.27, 2.3]}, "guest_off_its_site_Å": 0.06, "largest_move_of_a_host_atom_Å": 0.41, "the_cell's_moment_μB": 1, "moment_on_the_guest_μB": 0.14, "highest_filled_orbital": {"eV": 2.09, "percent_on_the_guest": 27}, "lowest_empty_orbital": {"eV": 2.87, "percent_on_the_guest": 27}}, "-1": {"nearest_atoms_Å": {"N": [2.27, 2.33, 2.33, 2.57]}, "guest_off_its_site_Å": 0.13, "largest_move_of_a_host_atom_Å": 0.75, "the_cell's_moment_μB": 0, "highest_filled_orbital": {"eV": 1.91, "percent_on_the_guest": 25}, "lowest_empty_orbital": {"eV": 4.62, "percent_on_the_guest": 9}}}}, "HSE06": {"moments_and_shares": "Hirshfeld's and Voronoi's, in our DFT code", "nearest_atoms_of_the_replaced_atom_Å": {"N": [1.89, 1.92, 1.92, 1.92]}, "by_charge": {"+1": {"nearest_atoms_Å": {"N": [2.11, 2.13, 2.13, 2.14]}, "guest_off_its_site_Å": 0.01, "largest_move_of_a_host_atom_Å": 0.22, "the_cell's_moment_μB": 0, "highest_filled_orbital": {"eV": -0.21, "percent_on_the_guest": 0}, "lowest_empty_orbital": {"eV": 3.93, "percent_on_the_guest": 24}}, "0": {"nearest_atoms_Å": {"N": [2.19, 2.24, 2.24, 2.28]}, "guest_off_its_site_Å": 0.06, "largest_move_of_a_host_atom_Å": 0.39, "the_cell's_moment_μB": 1, "moment_on_the_guest_μB": 0.19, "highest_filled_orbital": {"eV": 2.52, "percent_on_the_guest": 24}, "lowest_empty_orbital": {"eV": 3.89, "percent_on_the_guest": 23}}, "-1": {"nearest_atoms_Å": {"N": [2.27, 2.31, 2.31, 2.58]}, "guest_off_its_site_Å": 0.14, "largest_move_of_a_host_atom_Å": 0.77, "the_cell's_moment_μB": 0, "highest_filled_orbital": {"eV": 2.11, "percent_on_the_guest": 22}, "lowest_empty_orbital": {"eV": 5.37, "percent_on_the_guest": 9}}}}, "DD-RSH-CAM": {"moments_and_shares": "Hirshfeld's and Voronoi's, in our DFT code", "nearest_atoms_of_the_replaced_atom_Å": {"N": [1.89, 1.92, 1.92, 1.92]}, "by_charge": {"+1": {"nearest_atoms_Å": {"N": [2.11, 2.13, 2.13, 2.14]}, "guest_off_its_site_Å": 0.01, "largest_move_of_a_host_atom_Å": 0.22, "the_cell's_moment_μB": 0, "highest_filled_orbital": {"eV": -0.21, "percent_on_the_guest": 0}, "lowest_empty_orbital": {"eV": 4.88, "percent_on_the_guest": 24}}, "0": {"nearest_atoms_Å": {"N": [2.21, 2.25, 2.25, 2.28]}, "guest_off_its_site_Å": 0.06, "largest_move_of_a_host_atom_Å": 0.4, "the_cell's_moment_μB": 1, "moment_on_the_guest_μB": 0.17, "highest_filled_orbital": {"eV": 2.58, "percent_on_the_guest": 25}, "lowest_empty_orbital": {"eV": 4.81, "percent_on_the_guest": 22}}, "-1": {"nearest_atoms_Å": {"N": [2.26, 2.31, 2.31, 2.59]}, "guest_off_its_site_Å": 0.14, "largest_move_of_a_host_atom_Å": 0.77, "the_cell's_moment_μB": 0, "highest_filled_orbital": {"eV": 2.27, "percent_on_the_guest": 23}, "lowest_empty_orbital": {"eV": 6.15, "percent_on_the_guest": 8}}}}}, "structure": {"host": {"relaxed_in": "r²SCAN", "relaxed_by": "our DFT code", "cell": {"a": 10.17, "b": 6.315, "c": 7.464, "beta": 132.77}, "sites": [["In", "2a", 0, 0, 0], ["Al", "2a", 0.0872, 0, 0.6678], ["Al", "2a", 0.5008, 0, 0.0076], ["Al", "2a", 0.5767, 0, 0.6676], ["Al", "4b", 0.2497, 0.2528, 0.5039], ["Al", "4b", 0.3373, 0.2498, 0.1753], ["N", "2a", 0.2086, 0, 0.0022], ["N", "2a", 0.277, 0, 0.6695], ["N", "2a", 0.6919, 0, 0.0059], ["N", "2a", 0.7506, 0, 0.6437], ["N", "4b", 0.0273, 0.2674, 0.1858], ["N", "4b", 0.439, 0.2528, 0.5054]], "starting_structure": "an ordered model of a disordered alloy, made by putting other elements into a structure from the Materials Project or the Crystallography Open Database and relaxing it with the learned potential PET-OMat"}, "defect_in_r²SCAN": {"supercell_vectors_Å": [[-5.07, 6.315, 5.478], [5.07, 6.315, -5.478], [-5.1, 6.315, -5.481]], "the_16_nearest_atoms_from_the_guest_by_charge_Å": {"+1": [["N", -0.55, 0.0, 2.04], ["N", -0.76, 1.73, -0.99], ["N", -0.76, -1.73, -0.99], ["N", 2.15, 0.0, 0.03], ["Al", 2.56, 1.63, -0.92], ["Al", 2.56, -1.64, -0.92], ["Al", -0.03, 1.61, -2.76], ["Al", -0.03, -1.61, -2.76], ["Al", 2.57, 0.0, 1.92], ["Al", -0.1, 3.22, 0.0], ["Al", -0.1, -3.22, 0.0], ["In", -2.65, 0.0, 1.85], ["Al", -2.67, 1.59, -0.92], ["Al", -2.67, -1.6, -0.92], ["Al", -0.03, 1.61, 2.84], ["N", -3.26, 0.0, -0.14]], "0": [["N", -0.6, 0.0, 2.14], ["N", -0.87, -1.84, -1.01], ["N", -0.87, 1.84, -1.01], ["N", 2.3, 0.0, 0.09], ["Al", 2.54, 1.63, -0.87], ["Al", 2.54, -1.63, -0.87], ["Al", -0.09, -1.63, -2.71], ["Al", -0.09, 1.63, -2.71], ["Al", -0.15, -3.22, 0.03], ["Al", -0.15, 3.22, 0.03], ["Al", 2.56, 0.0, 1.98], ["In", -2.68, 0.0, 1.87], ["Al", -2.72, -1.61, -0.89], ["Al", -2.72, 1.61, -0.89], ["Al", -0.07, 1.61, 2.89], ["Al", -0.07, -1.61, 2.89]], "-1": [["N", -0.7, 0.0, 2.16], ["N", -0.99, -1.86, -0.99], ["N", -0.99, 1.86, -0.99], ["N", 2.57, 0.0, 0.13], ["Al", 2.51, 1.63, -0.83], ["Al", 2.51, -1.63, -0.83], ["Al", -0.18, -1.63, -2.65], ["Al", -0.18, 1.63, -2.65], ["Al", -0.24, -3.19, 0.05], ["Al", -0.24, 3.19, 0.05], ["Al", 2.54, 0.0, 2.01], ["Al", -0.15, 1.58, 2.91], ["Al", -0.15, -1.59, 2.91], ["In", -2.77, 0.0, 1.87], ["Al", -2.82, -1.6, -0.86], ["Al", -2.82, 1.6, -0.86]]}}}, "notes": {"on all the methods": ["Charges from +1 to −3 were calculated, in a supercell of 64 atoms whose images lie 9.8 Å apart. There, at one mean-value k-point, away from Γ, VASP relaxed 98 defect structures with PBEsol, and then, with r²SCAN, the best at each charge that the defect held. A relaxation stops, often at its first step in the second functional, once it is predicted to gain under 4 meV more in the first or 8 meV in the second (16 after its first step), and that gain is counted. One that runs out of steps may have up to 50 meV left. The size correction (after Kumagai and Oba) uses a static permittivity of 8.3 to 9.5 by axis. Of the structures in PBEsol, 12 began from random distortions on the reported site, at charges of +1, 0 and −1. Where PBEsol left other forms near the best there, the lowest few were relaxed in r²SCAN too. Last, five in PBEsol began from the best structure of a nearby charge. That stage found no clearly lower state that is counted. Each of three sites of Al had its own search through the charges. The numbers here are for the site Al1, on which the defect costs least in r²SCAN, to within 0.05 eV, at a charge of 0. Of the five sites that Al has, only three were calculated.", "Spin–orbit coupling is left out, and could move a level in the 6p shell of Pb by half an eV or more, though hardly one in its 6s shell.", "The levels on the other sites are only for information, and are from r²SCAN's energies in the first supercell, counted from HSE06's valence-band top. On Al5 it costs 0.06 eV more in mid-gap, and has (+1/0) at 3.00 eV; (0/−1) at 3.20 eV. On Al4 it costs 0.36 eV more in mid-gap, and has (+1/0) at 3.12 eV; (0/−1) at 3.53 eV.", "Only the nearest neighbours are listed, so longer bonds may be left out.", "An element's sites are numbered in the order in which the structure lists them.", "Every value leaves out spin–orbit coupling, which in r²SCAN hardly changes the host's gap.", "The host was relaxed with its symmetry kept. On a coarser k-mesh that both codes took, VASP's gap with the supercell's PAW files differs from our DFT code's in HSE06 by −0.011 eV (−0.2%), and in DD-RSH-CAM by −0.041 eV (−0.8%). The conduction-band bottom is set by our DFT code's gap, so depths below it from VASP's cells would change by as much against VASP's own.", "DD-RSH-CAM's share of exact exchange comes from the electronic permittivity in r²SCAN, and wasn't made self-consistent. Fitted to the screening in the random-phase approximation on r²SCAN's bands, its inverse range is 1.43 Å⁻¹.", "The search can still miss a lower structure. In 91 settled defects of a random sample, twelve further random starting structures at each charge that they held lowered the least energy at some Fermi level by over 0.1 eV in 11, in r²SCAN's first supercell. The median of those falls was 0.4 eV (17% of the gap), and the largest 1.9 eV. Counting unstable charges too, 27 of 424 states fell by over 0.1 eV. This record's values include no such further random structures.", "To scale any error here, 0.1 eV is 2.2% of this crystal's gap in HSE06. The tests and other runs of ours that the methods' notes cite mostly used earlier builds of the programs."], "on r²SCAN": ["Aligned by the mean electrostatic potential, HSE06's valence-band top lies 0.63 eV below r²SCAN's, and its conduction-band bottom 0.09 eV above r²SCAN's, whose gap is 3.81 eV with the supercell's settings. Unless it is said below, a deep level stays put while those edges move, so its depth changes by that edge's shift.", "With r²SCAN, VASP also relaxed the states that are stable or nearly so in a larger supercell, of 128 atoms whose images lie 12.0 Å apart, and corrected them likewise. That changed their energies by −0.03 eV at +1, 0.00 eV at 0 and +0.10 eV at −1. The results include those changes, while the structures and the relaxation that follows a capture are the first cell's. Any other charge takes the change of the nearest one that was repeated. Counting from the valence-band top, the first cell alone gave (+1/0) at 2.93 eV; (0/−1) at 3.20 eV.", "At a charge of +1, it has 4 N at 2.11 to 2.15 Å, where Al had 4 N at 1.89 to 1.92 Å. At a charge of 0, with one unpaired electron and 88% of the atoms' spin on four N and one Pb, it has 4 N at 2.22 to 2.30 Å, where Al had 4 N at 1.89 to 1.92 Å. At a charge of −1, it has 4 N at 2.27 to 2.57 Å, where Al had 4 N at 1.89 to 1.92 Å, and one N atom has moved 0.8 Å away from the defect's site.", "By these energies the crystal can't form from N₂ at 1000 K and 1 bar (−1.03 eV for N), so, of the growths that its competing phases allow, the one that needs the least of that gas is taken, whether or not it is the best. These energies put the crystal 45 meV per atom above its competing phases of other formulas, so it is taken as level with them, which narrows the chemical potentials' range or fixes them.", "At a charge of 0 the defect can capture a hole from the valence-band top, which frees 2.95 eV. The atoms then move, by 1.5 amu^½ Å in mass-weighted distance, and give 0.82 eV to phonons, so the emission peaks at 2.13 eV. Of that relaxation, 0.22 eV is the correction for the cell's size, mostly for the ions' polarisation beyond it. The motion and its forces are only those within the cell. By the forces that set off that motion, the phonons' mean energy is 68 meV, and so the Huang–Rhys factor is 12. That makes the band 0.56 eV wide at half its height in the cold, and 0.60 eV at 300 K. The two states' parabolas cross 1.4 eV up, which is the classical barrier to capture without light. Any error in HSE06's gap passes into these energies. Stiff modes rule the phonons' mean energy, so the Huang–Rhys factor is a lower bound. In our tests of an earlier version of this method in GaN, emission peaks were 0.15 to 0.9 eV too low, or 4 to 26% of its gap.", "With the Fermi level at the valence-band top, the formation energy is 17.71 eV at a charge of −3. By these runs that charge is never stable, and in a larger cell the defect may not keep it.", "HSE06 often makes so wide a gap too narrow, by a few tenths of an eV or, in the widest, by over 2 eV, so levels may lie further from one edge or both than is given, and one just inside the true gap may be missed. The edges' error also passes into the formation energies of charged states, and of those with a shallow or localised carrier.", "The chemical potentials rest on energies at 0 K in r²SCAN, by our DFT code, of the elements, the host and any competing phases, each relaxed within its symmetry and searched for lower magnetic states in small cells. Those phases were picked from lists of known and predicted crystals by earlier calculations and learned potentials' estimates, so one may have been missed. Unmeasured cells that seem to be only the host with a little of the guest weren't counted."], "on HSE06": ["Our DFT code then relaxed the perfect cell and five of the defect's structures in HSE06, on the same lattice. The perfect cell's atoms moved by up to 0.01 Å, which gained 0.01 eV, and the defect's structures were given the same moves beforehand. The valence-band top and the gap of 4.54 eV are HSE06's by our DFT code for the crystal's own cell, whose atoms were relaxed likewise, but on a k-mesh and with its symmetry kept. That widened the gap by 0.01 eV.", "At each structure's end our DFT code searched for a lower electronic state, with the net spin free. The atoms were held in that search, so it can miss a state that is lower only once they have moved. For the states that count it found none more than 0.03 eV lower.", "With r²SCAN, VASP also relaxed the states that are stable or nearly so in a larger supercell, of 128 atoms whose images lie 12.0 Å apart, and corrected them likewise. That changed their energies by −0.03 eV at +1, 0.00 eV at 0 and +0.10 eV at −1. HSE06 wasn't run in that cell, and its energies at those charges are given the same changes. Any other charge takes the change of the nearest one that was repeated.", "Counting from the valence-band top, the study from r²SCAN's energies, in HSE06's gap of 4.53 eV on r²SCAN's structure, has (+1/0) at 2.95 eV; (0/−1) at 3.29 eV.", "At a charge of +1, it has 4 N at 2.11 to 2.14 Å, where Al had 4 N at 1.89 to 1.92 Å. At a charge of 0, with one unpaired electron and 80% of the atoms' spin on one Pb and four N, it has 4 N at 2.19 to 2.28 Å, where Al had 4 N at 1.89 to 1.92 Å. At a charge of −1, it has 4 N at 2.27 to 2.58 Å, where Al had 4 N at 1.89 to 1.92 Å, and one N atom has moved 0.8 Å away from the defect's site.", "The defect's own relaxation in HSE06 gained 0.01 eV at +1, 0.01 eV at 0, 0.01 eV at −1, 0.02 eV at −2 and 0.01 eV at −3.", "Of that relaxation, 0.22 eV is the correction for the cell's size, mostly for the ions' polarisation beyond it. The motion and its forces are only those within the cell. By the forces that set off that motion, the phonons' mean energy is 72 meV, and so the Huang–Rhys factor is 11. That makes the band 0.56 eV wide at half its height in the cold, and 0.59 eV at 300 K. The two states' parabolas cross 1.6 eV up, which is the classical barrier to capture without light. Any error in HSE06's gap passes into these energies. Stiff modes rule the phonons' mean energy, so the Huang–Rhys factor is a lower bound. This hybrid's light, as it's calculated here, wasn't checked against measurement.", "The charge 0 is stable by only 0.10 eV, which is within this method's error, so it may not be stable at all. HSE06 often makes so wide a gap too narrow, by a few tenths of an eV or, in the widest, by over 2 eV, so levels may lie further from one edge or both than is given, and one just inside the true gap may be missed."], "on DD-RSH-CAM": ["Our DFT code then relaxed the perfect cell and five of the defect's structures in DD-RSH-CAM, on the same lattice. The perfect cell's atoms moved by up to 0.01 Å, which gained 0.01 eV, and the defect's structures were given the same moves beforehand. The valence-band top and the gap of 5.22 eV are DD-RSH-CAM's by our DFT code for the crystal's own cell, whose atoms were relaxed likewise, but on a k-mesh and with its symmetry kept. That widened the gap by 0.01 eV. DD-RSH-CAM's share of exact exchange falls from 100% at short range to 22% at long range, which is the inverse of the crystal's electronic permittivity, and is half way between at 0.3 Å.", "At each structure's end our DFT code searched for a lower electronic state, with the net spin free. The atoms were held in that search, so it can miss a state that is lower only once they have moved. For the states that count it found none more than 0.03 eV lower.", "With r²SCAN, VASP also relaxed the states that are stable or nearly so in a larger supercell, of 128 atoms whose images lie 12.0 Å apart, and corrected them likewise. That changed their energies by −0.03 eV at +1, 0.00 eV at 0 and +0.10 eV at −1. DD-RSH-CAM wasn't run in that cell, and its energies at those charges are given the same changes. Any other charge takes the change of the nearest one that was repeated.", "As the Fermi level rises through the gap, the defect's charge goes from +1 to 0, then −1. (+1/0) lies 3.58 eV above the valence-band top and 1.63 eV below the conduction-band bottom. (0/−1) lies 3.82 eV above the valence-band top and 1.40 eV below the conduction-band bottom.", "Counting from the valence-band top, the study from r²SCAN's energies, in HSE06's gap of 4.5 eV, has (+1/0) at 2.95 eV; (0/−1) at 3.29 eV. That puts (+1/0) 1.58 eV and (0/−1) 1.24 eV below HSE06's conduction-band bottom.", "At a charge of +1, it has 4 N at 2.11 to 2.14 Å, where Al had 4 N at 1.89 to 1.92 Å. At a charge of 0, with one unpaired electron and 82% of the atoms' spin on four N and one Pb, it has 4 N at 2.21 to 2.28 Å, where Al had 4 N at 1.89 to 1.92 Å. At a charge of −1, it has 4 N at 2.26 to 2.59 Å, where Al had 4 N at 1.89 to 1.92 Å, and one N atom has moved 0.8 Å away from the defect's site.", "The defect's own relaxation in DD-RSH-CAM gained 0.01 eV at +1, 0.01 eV at 0, 0.01 eV at −1, 0.02 eV at −2 and 0.02 eV at −3.", "At a charge of 0 the defect can capture a hole from the valence-band top, which frees 3.58 eV. The atoms then move, by 1.4 amu^½ Å in mass-weighted distance, and give 0.88 eV to phonons, so the emission peaks at 2.71 eV. Of that relaxation, 0.23 eV is the correction for the cell's size, mostly for the ions' polarisation beyond it. The motion and its forces are only those within the cell. By the forces that set off that motion, the phonons' mean energy is 72 meV, and so the Huang–Rhys factor is 12. That makes the band 0.59 eV wide at half its height in the cold, and 0.63 eV at 300 K. The two states' parabolas cross 2.1 eV up, which is the classical barrier to capture without light. Any error in DD-RSH-CAM's gap passes into these energies. Stiff modes rule the phonons' mean energy, so the Huang–Rhys factor is a lower bound. This hybrid's light, as it's calculated here, wasn't checked against measurement.", "The charge 0 is stable by only 0.12 eV, which is within this method's error, so it may not be stable at all."]}, "run_times": ["HSE06 single point, with a search for lower states, in our DFT code, 2 runs (64 atoms): 54 to 89 s each on 8 vCPUs (AMD EPYC).", "HSE06 relaxation, with a search for lower states, in our DFT code, 6 runs (64 atoms): 68 to 335 s each on 8 vCPUs (AMD EPYC, Intel Xeon).", "HSE06 band edges of the host in our DFT code (16 atoms): 20 s on 16 vCPUs (AMD EPYC).", "HSE06 relaxation of the host's own cell in our DFT code (16 atoms): 82 s on 8 vCPUs (Intel Xeon).", "HSE06 band edges of the host in our DFT code (16 atoms): 69 s on 8 vCPUs (Intel Xeon).", "DD-RSH-CAM single point, with a search for lower states, in our DFT code, 2 runs (64 atoms): 94 to 201 s each on 8 vCPUs (AMD EPYC).", "DD-RSH-CAM relaxation, with a search for lower states, in our DFT code, 6 runs (64 atoms): 85 to 1,835 s each on 8 vCPUs (AMD EPYC, Intel Xeon).", "DD-RSH-CAM band edges of the host in our DFT code (16 atoms): 29 s on 16 vCPUs (AMD EPYC).", "DD-RSH-CAM relaxation of the host's own cell in our DFT code (16 atoms): 123 s on 8 vCPUs (Intel Xeon).", "DD-RSH-CAM band edges of the host in our DFT code (16 atoms): 55 s on 8 vCPUs (Intel Xeon).", "HSE06 single point of a reference in our DFT code, 2 runs (1 atoms): 12 to 34 s each on 8 vCPUs (AMD EPYC).", "r²SCAN single point, with a search for lower states, in our DFT code, 4 runs (64 atoms): 17 to 60 s each on 8 vCPUs (AMD EPYC).", "r²SCAN single point of a reference in our DFT code, 2 runs (1 atoms): 3 s each on 8 vCPUs (AMD EPYC).", "G₀W₀ of the host in our DFT code (16 atoms): 14 s on 16 vCPUs (AMD EPYC).", "G₀W₀ of a doped supercell in our DFT code, 2 runs (64 atoms): 30 to 67 s each on 16 vCPUs (AMD EPYC, Intel Xeon)."]}